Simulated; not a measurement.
{"formula": "C24H37AuCl4O10", "space_group": "P-1", "property": "effective masses", "method": {"name": "r²SCAN+rVV10 without spin–orbit coupling or phonons, as the bare bands' conductivity masses, averaged over each edge's carriers at 300 K", "program": "The DFT code and BoltzTraP2 26.3.1"}, "notes": ["A carrier's mass is the harmonic mean over directions.", "The distance to the next band is the least at one k-point, among the states within 0.1 eV of the edge.", "A density-of-states mass gives the effective density of states at 300 K, and can lie under the conductivity mass where a band isn't parabolic.", "Spin–orbit coupling on its heavy atoms can change the masses markedly.", "Values are capped at 50 mₑ. A heavier mass is only rough, and the interpolation's noise can make it far too light.", "Coordinates of k are in the reciprocal axes of the conventional cell."], "caution": "Some of these results are doubtful; see the notes after them.", "values": {"electron_mass_mₑ": 0.95, "electron_masses_by_direction_mₑ": {"at 5° from a": 0.41, "at 7° from the normal to the ac plane": 1.4, "normal to the ab plane": "over 50"}, "electron_density_of_states_mass_mₑ": 1.9, "effective_density_of_conduction_states_at_300_K_per_cm3": 6.5e+19, "conduction_bottom_at": "zone-boundary point k = (0, 0, 0.5)", "distance_to_the_next_conduction_band_eV": 3.64, "hole_mass_mₑ": 24, "hole_masses_by_direction_mₑ": {"along a": 8.4, "at 25° from the normal to the ac plane": "over 50", "at 14° from [01−1]": "over 50"}, "hole_density_of_states_mass_mₑ": 11, "effective_density_of_valence_states_at_300_K_per_cm3": 9.8e+20, "valence_top_at": "zone-boundary point k = (0.5, 0, −0.5)", "distance_to_the_next_valence_band_eV": 0.03}, "structure": {"cell": {"a": 7.578, "b": 8.305, "c": 11.622, "alpha": 85.76, "beta": 89.23, "gamma": 74.53}, "sites": [["Au", "1a", 0, 0, 0], ["H", "1h", 0.5, 0.5, 0.5], ["H", "2i", 0.0268, 0.563, 0.6381], ["H", "2i", 0.0643, 0.5897, 0.2876], ["H", "2i", 0.037, 0.1463, 0.7612], ["H", "2i", 0.108, 0.8376, 0.7703], ["H", "2i", 0.1666, 0.4983, 0.8278], ["H", "2i", 0.1928, 0.2957, 0.1847], ["H", "2i", 0.2268, 0.2797, 0.8144], ["H", "2i", 0.2598, 0.6846, 0.6059], ["H", "2i", 0.2717, 0.0118, 0.2757], ["H", "2i", 0.2974, 0.4162, 0.5039], ["H", "2i", 0.3335, 0.8376, 0.4303], ["H", "2i", 0.3518, 0.6782, 0.2507], ["H", "2i", 0.3574, 0.4922, 0.0918], ["H", "2i", 0.3904, 0.4242, 0.3809], ["H", "2i", 0.4064, 0.6069, 0.8798], ["H", "2i", 0.4092, 0.1797, 0.136], ["H", "2i", 0.4862, 0.0318, 0.3269], ["H", "2i", 0.504, 0.2895, 0.8649], ["C", "2i", 0.0605, 0.4338, 0.6747], ["C", "2i", 0.1013, 0.0798, 0.6884], ["C", "2i", 0.1406, 0.9055, 0.693], ["C", "2i", 0.1468, 0.1668, 0.5912], ["C", "2i", 0.2086, 0.4012, 0.766], ["C", "2i", 0.2248, 0.8198, 0.6009], ["C", "2i", 0.2273, 0.0799, 0.4959], ["C", "2i", 0.2681, 0.9064, 0.5019], ["C", "2i", 0.3353, 0.2352, 0.2108], ["C", "2i", 0.3442, 0.0994, 0.3049], ["C", "2i", 0.4645, 0.4614, 0.1584], ["C", "2i", 0.4788, 0.6215, 0.206], ["O", "2i", 0.1163, 0.3373, 0.5768], ["O", "2i", 0.256, 0.1787, 0.4031], ["O", "2i", 0.3661, 0.4794, 0.4549], ["O", "2i", 0.3766, 0.4062, 0.7117], ["O", "2i", 0.4166, 0.3574, 0.2504], ["Cl", "2i", 0.0531, 0.7133, 0.0101], ["Cl", "2i", 0.3074, 0.9737, 0.9816]], "relaxed_in": "r²SCAN+rVV10", "starting_structure": "a measured one from the Crystallography Open Database"}, "ground_state": {"method": "r²SCAN+rVV10", "program": "dft", "energy_above_hull_meV_per_atom": 211, "magnetic_order": "none"}, "notes_on_the_results": {"notes": ["Electrons, whose edge lies at the zone-boundary point k = (0, 0, 0.5): 0.41 mₑ at 5° from a, 1.35 at 7° from the normal to the ac plane and 16000 normal to the ab plane, with a harmonic mean of 0.95. Their density-of-states mass, with all bands and valleys, is 1.89 mₑ. At the edge's own wavevector, the next band lies 3.75 eV higher. Among the states within 0.1 eV of the edge, that vertical distance falls to about 3.64 eV.", "Holes, whose edge lies at the zone-boundary point k = (0.5, 0, −0.5): 8.44 mₑ along a, 310 at 25° from the normal to the ac plane and 390 at 14° from [01−1], with a harmonic mean of 24.1. Their density-of-states mass, with all bands and valleys, is 11.5 mₑ. At the edge's own wavevector, the next band lies 0.19 eV lower. Among the states within 0.1 eV of the edge, that vertical distance falls to about 0.03 eV.", "The gap of these bands, 0.41 eV, is well under HSE06's with spin–orbit coupling, 1.24, so their edges may be other states than the real ones, or have other shapes.", "The remaining notes are on the crystal's structure and ground state.", "In r²SCAN+rVV10, a gap as narrow as this crystal's is often half the real one, or less."], "on_the_method": {"known_error": "We have no test on crystals of molecules or on bands as narrow as its holes', whose masses depend strongly on the functional, and whose real carriers often hop as small polarons."}}, "run_times": {"this_property": ["r²SCAN+rVV10 single point with band energies, 5 runs (76 atoms, 40 k-points): from 15 s (bands at 42 k-points) to 3.0 min (bands at 320 k-points) on 16 vCPUs, summing to 5.3 min.", "BoltzTraP2, band interpolation and Boltzmann transport (76 atoms, 3 bands, 494 irreducible k-points): 5 s on 4 vCPUs (AMD EPYC).", "Together these used 86 vCPU-minutes."]}}